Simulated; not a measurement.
{"formula": "SrAl2SiO6", "space_group": "C2/c", "property": "phonon spectrum", "method": {"name": "harmonic phonons by finite displacements in r²SCAN", "program": "Our DFT code for the forces and phonopy 4.13 for the interpolation, with our own scripts for the force constants and sums", "known_error": "In our tests of r²SCAN, 11 of 136 crystals with a measured structure had an imaginary mode, and in 7 crystals whose lowest mode was at 20i to 73i cm⁻¹, VASP's lay within 9 cm⁻¹ of it."}, "notes": ["The LO–TO splitting is from Born charges and ε∞ found by perturbation theory in our DFT code with r²SCAN.", "The optical frequencies at Γ are without the shift of the longitudinal modes.", "The zone's boundary is listed only where a wave doubles the cell.", "A negative frequency is an imaginary one.", "Wavevectors q are in the reciprocal axes of the conventional cell.", "The remaining notes are on the crystal's structure and ground state.", "The gap in r²SCAN is typically 20 to 30% too narrow, by our tests."], "caution": "Some of these results are doubtful; see the notes after them.", "values": {"has_imaginary_modes": null, "highest_frequency_cm-1": 1137, "optical_frequencies_at_gamma_cm-1": [16, 80, 82, 107, 112, 118, 131, 134, 157, 193, 201, 208, 234, 238, 250, 266, 279, 282, 298, 307, 326, 343, 348, 349, 360, 362, 385, 406, 433, 433, 445, 457, 472, 494, 502, 522, 545, 575, 579, 622, 637, 638, 680, 687, 728, 774, 782, 830, 831, 959, 986, 989, 991, 1036, 1047, 1074, 1077], "highest_longitudinal_frequency_at_gamma_cm-1": 1137, "frequencies_at_zone_boundary_cm-1": {"q = (1, 0, 0)": [26, 57, 77, 81, 89, 92, 123, 127, 128, 128, 145, 184, 189, 208, 215, 224, 231, 232, 270, 279, 286, 297, 305, 309, 312, 340, 344, 358, 394, 419, 421, 437, 439, 454, 458, 482, 501, 505, 506, 559, 572, 613, 633, 646, 653, 664, 670, 702, 781, 816, 831, 831, 967, 983, 999, 1002, 1025, 1075, 1087, 1100], "q = (1, 0, 1/2)": [37, 37, 84, 84, 112, 112, 122, 122, 162, 162, 188, 188, 196, 196, 214, 214, 244, 244, 274, 274, 289, 289, 310, 310, 334, 334, 359, 359, 380, 380, 418, 418, 444, 444, 478, 478, 496, 496, 545, 545, 561, 561, 609, 609, 622, 622, 741, 741, 821, 821, 829, 829, 973, 973, 1018, 1018, 1045, 1045, 1082, 1082], "q = (1/2, 1/2, 1/2)": [50, 63, 67, 68, 93, 114, 131, 140, 170, 178, 187, 194, 200, 204, 212, 217, 236, 246, 255, 263, 284, 288, 298, 309, 341, 349, 349, 365, 371, 378, 418, 438, 444, 451, 469, 471, 496, 510, 516, 534, 560, 582, 599, 610, 638, 664, 697, 743, 819, 819, 827, 854, 962, 990, 991, 999, 1031, 1063, 1087, 1105], "q = (0, 0, 1/2)": [54, 54, 65, 65, 113, 113, 148, 148, 151, 151, 189, 189, 207, 207, 218, 218, 252, 252, 260, 260, 281, 281, 309, 309, 332, 332, 342, 342, 407, 407, 408, 408, 446, 446, 473, 473, 483, 483, 542, 542, 592, 592, 607, 607, 640, 640, 712, 712, 818, 818, 848, 848, 972, 972, 992, 992, 1051, 1051, 1103, 1103], "q = (1/2, 1/2, 0)": [55, 57, 73, 84, 92, 92, 96, 110, 123, 124, 147, 175, 187, 193, 215, 223, 239, 240, 265, 269, 286, 290, 313, 316, 329, 351, 360, 365, 384, 386, 412, 417, 450, 458, 465, 476, 502, 506, 525, 541, 601, 603, 623, 630, 640, 659, 697, 717, 790, 796, 830, 831, 970, 972, 996, 1013, 1048, 1064, 1075, 1100]}, "dispersion_cm-1": {"(ζ, 0, 0)": {"ζ = 0": [0, 0, 0, 16, 82, 107, 112, 112, 118, 131, 135, 157, 195, 201, 208, 234, 238, 250, 269, 279, 284, 298, 307, 326, 343, 349, 349, 360, 378, 385, 406, 433, 433, 457, 458, 494, 502, 507, 522, 545, 575, 579, 637, 638, 669, 681, 687, 728, 774, 782, 830, 831, 959, 986, 989, 1036, 1045, 1047, 1074, 1112], "ζ = 1/12*": [-4, 11, 19, 25, 83, 107, 112, 112, 118, 131, 135, 157, 192, 202, 207, 233, 238, 249, 268, 278, 285, 298, 308, 326, 342, 350, 350, 360, 378, 385, 405, 432, 434, 458, 459, 491, 502, 510, 522, 544, 574, 581, 635, 640, 669, 677, 691, 727, 774, 782, 830, 831, 959, 984, 990, 1036, 1046, 1047, 1074, 1112], "ζ = 1/2*": [48, 59, 69, 78, 97, 107, 112, 119, 122, 126, 139, 168, 170, 189, 212, 228, 240, 249, 251, 278, 284, 287, 316, 324, 327, 345, 361, 369, 384, 395, 406, 423, 449, 451, 460, 476, 501, 518, 523, 540, 593, 609, 626, 626, 656, 660, 704, 706, 777, 796, 830, 831, 971, 971, 994, 1026, 1036, 1064, 1074, 1109], "ζ = 1": [26, 57, 77, 81, 89, 92, 123, 127, 128, 128, 145, 184, 189, 208, 215, 224, 231, 232, 270, 279, 286, 297, 305, 309, 312, 340, 344, 358, 394, 419, 421, 437, 439, 454, 458, 482, 501, 505, 506, 559, 572, 613, 633, 646, 653, 664, 670, 702, 781, 816, 831, 831, 967, 983, 999, 1002, 1025, 1075, 1087, 1100]}, "(0, ζ, 0)": {"ζ = 0": [0, 0, 0, 16, 80, 82, 107, 112, 131, 134, 148, 157, 193, 201, 208, 234, 238, 250, 266, 279, 282, 298, 307, 326, 343, 348, 360, 362, 380, 385, 406, 433, 445, 449, 469, 472, 494, 502, 522, 551, 576, 579, 622, 637, 648, 680, 687, 728, 782, 827, 830, 831, 959, 989, 991, 994, 1036, 1074, 1077, 1095], "ζ = 1/6*": [-15, 22, 32, 34, 81, 82, 106, 112, 130, 134, 145, 158, 192, 202, 208, 229, 240, 253, 268, 278, 281, 299, 306, 320, 339, 351, 359, 364, 375, 394, 407, 432, 445, 448, 468, 472, 495, 504, 521, 552, 578, 579, 623, 636, 649, 678, 687, 727, 781, 826, 830, 831, 960, 988, 993, 994, 1036, 1073, 1080, 1094], "ζ = 1/2*": [21, 45, 65, 78, 84, 96, 107, 115, 122, 128, 139, 174, 181, 204, 213, 217, 243, 264, 265, 277, 285, 293, 300, 309, 322, 351, 358, 366, 373, 414, 420, 427, 444, 446, 463, 472, 501, 508, 514, 556, 574, 599, 622, 631, 657, 667, 682, 719, 781, 821, 830, 831, 963, 985, 996, 999, 1032, 1073, 1089, 1090], "ζ = 1": [26, 57, 77, 81, 89, 92, 123, 127, 128, 128, 145, 184, 189, 208, 215, 224, 231, 232, 270, 279, 286, 297, 305, 309, 312, 340, 344, 358, 394, 419, 421, 437, 439, 454, 458, 482, 501, 505, 506, 559, 572, 613, 633, 646, 653, 664, 670, 702, 781, 816, 831, 831, 967, 983, 999, 1002, 1025, 1075, 1087, 1100]}, "(0, 0, ζ)": {"ζ = 0": [0, 0, 0, 16, 82, 92, 107, 112, 118, 131, 135, 157, 195, 201, 208, 234, 238, 250, 267, 279, 288, 298, 307, 326, 343, 348, 349, 360, 385, 392, 406, 433, 433, 454, 457, 484, 494, 502, 522, 545, 575, 579, 637, 638, 641, 687, 691, 728, 774, 782, 830, 894, 959, 986, 989, 995, 1036, 1047, 1074, 1137], "ζ = 1/4*": [53, 56, 58, 70, 85, 95, 121, 130, 142, 149, 151, 173, 199, 200, 213, 232, 233, 239, 272, 273, 289, 298, 302, 311, 332, 334, 348, 355, 396, 405, 406, 430, 432, 452, 459, 478, 491, 523, 524, 537, 565, 589, 612, 631, 635, 671, 699, 723, 795, 804, 828, 881, 962, 980, 993, 993, 1043, 1051, 1080, 1127], "ζ = 1/2": [54, 54, 65, 65, 113, 113, 148, 148, 151, 151, 189, 189, 207, 207, 218, 218, 252, 252, 260, 260, 281, 281, 309, 309, 332, 332, 342, 342, 407, 407, 408, 408, 446, 446, 473, 473, 483, 483, 542, 542, 592, 592, 607, 607, 640, 640, 712, 712, 818, 818, 848, 848, 972, 972, 992, 992, 1051, 1051, 1103, 1103]}}, "density_of_states": {"bin_width_cm-1": 100, "percent_of_modes": [8, 14, 15, 12, 12, 8, 8, 4, 6, 5, 7, 1], "percent_imaginary": "<0.1"}, "mean_frequency_cm-1": null, "zero_point_energy_meV_per_atom": null, "vibrational_entropy_J_per_K_mol_atoms": null, "isochoric_heat_capacity_J_per_K_mol_atoms": null}, "structure": {"cell": {"a": 10.751, "b": 9.126, "c": 6.198, "beta": 120.54}, "sites": [["Sr", "4e", 0, 0.1914, 0.25], ["Al", "8f", 0.2052, 0.4381, 0.1549], ["Si", "4e", 0, 0.809, 0.25], ["O", "8f", 0.0997, 0.2836, 0.0001], ["O", "8f", 0.1047, 0.0913, 0.6925], ["O", "8f", 0.1773, 0.4396, 0.4146]], "relaxed_in": "r²SCAN", "starting_structure": "a calculated one from the Alexandria database"}, "ground_state": {"method": "r²SCAN", "program": "our DFT code", "energy_above_hull_meV_per_atom": 72, "magnetic_order": "none"}, "notes_on_the_results": {"notes": ["The force constants are from frozen waves at 6 distinct wavevectors, on a superlattice that is at least 12 Å across. One more wave was calculated, where the interpolation was imaginary.", "It isn't settled whether any mode is imaginary. The lowest calculated mode is 8i cm⁻¹ at q = (0, 1/4, 0). That mode's stiffness is within the calculation's noise of zero. It has 60% of its kinetic energy on Sr and 29% on O. Sr moves furthest.", "The sums over the modes don't count as values, since they need every mode to be real, which is in doubt. With every imaginary mode taken as a real one of the same size, the sums over the zone give a mean frequency of 465 cm⁻¹, a zero-point energy of 86.5 meV per atom, and at 298 K an entropy of 16.9 and a heat capacity of 16.6 J/(K·mol of atoms). The lowest gap in the spectrum runs from 746 to 774 cm⁻¹.", "The dispersion's lines are in the reciprocal axes of the conventional cell, and run from Γ up to the wave that doubles the primitive cell. A point with * is interpolated, which is least sure for the lowest branches, and can make a real mode imaginary. At ζ = 0 the longitudinal modes have their shift for that direction. A mode with * that lies below the lowest calculated one may be the interpolation's own error. Here the interpolation may well make the lowest modes too soft."]}, "run_times": {"this_property": ["Our DFT code, r²SCAN single point, 2 runs (20 atoms): 20 s (80 k-points) and 23 s (4×4×4 k-mesh) on 4 vCPUs (Intel Xeon).", "Our DFT code, r²SCAN single point, 157 runs: from 5 s (20 atoms, 4×4×4 k-mesh) to 2.3 min (160 atoms, 10 k-points) on 16 vCPUs, summing to 62 min.", "Our DFT code, r²SCAN DFPT permittivity and Born charges with their ground state (20 atoms, 36 k-points, further k-points of its own for the field's response): 22 s on 16 vCPUs (Intel Xeon).", "phonopy, phonon spectrum and thermal properties from given force constants (20 atoms): 8 s on 4 vCPUs (AMD EPYC).", "phonopy, phonon density of states from given force constants (20 atoms): 4 s on 4 vCPUs (AMD EPYC).", "phonopy, phonon dispersion from given force constants (20 atoms): 2 s on 4 vCPUs (AMD EPYC).", "Together these used 17 vCPU-hours."]}}